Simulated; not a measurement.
{"material": "CuS₂ on Ge(001)", "family": "metallic compounds on silicon and germanium", "design": {"semiconductor": "Ge", "face": "(001)", "contact": "CuS2"}, "name": "CuS₂ on Ge(001)", "semiconductor": "Ge", "semiconductor_face": "(001)", "contact": "CuS2", "contact_structure": "relaxed from COD 9000742", "contact_space_group": "Pa-3", "spin": "none, so any magnetic order is left out", "terminating_element": null, "segregated_element": null, "method": "Periodic cells of alternating semiconductor and contact, each with two interfaces and its own orientation of the contact, which takes the strain. The learned potential PET-MAD chose each cell's endings and arrangement. Our DFT code then relaxed all but the semiconductor's middle in r²SCAN (PAW, 480 eV). A barrier joins r²SCAN's Fermi level to the bulk's HSE06 band edges through the electrostatic potential in that middle, with spin–orbit coupling in the valence edge. It and the interface energy are means of the cell's two interfaces. The interface energy is against the bulk semiconductor and the strained contact, whose strain energy is the learned potential's, at the chemical potentials given, which are in the middle of any range that is left free, and against the pure element for any added atoms. That with no reservoir has each cell at the potentials that favour it least, of those that the two crystals allow. A relaxation has settled once its forces are under 0.12 eV/Å and the next step promises under 0.03 eV, or once they are under 0.35 eV/Å and two steps have gained under 0.03 eV.", "check_against_measurements": {"summary": "This method failed its comparison with measurements on such contacts. Against published barriers of 12 compound contacts on Si and Ge, half of them sputtered nitrides and most with one reading, it was 0.30 eV off (root mean square). The difference between two contacts was 0.36 eV off, which is worse than the 0.26 eV of predicting none, and had the right sign in only 7 of 18 pairs that differ by 0.2 eV or more. Three of the nitrides, including the worst miss, had an amorphous layer at the interface, which the calculation lacks, but it fails without them too. SiGe and interface energies are unchecked. So these values are this method's, and aren't known to be a real contact's.", "properties": {}}, "known_limit": "In the comparison with measurements, six of the seven contacts on Ge whose electron barriers were calculated under 0.35 eV measure 0.49 to 0.60 eV. So a low calculated electron barrier on Ge, or a high one for holes, is probably not a real contact's.", "notes": ["with one cell, the barrier is that of the arrangement found, and another search could give a different one", "every interface is clean and at 0 K; the search lets the outer 3 to 4 Å of each crystal mix, which for a reactive metal can take up most or all of the contact, as that may be only 11 Å thick", "the search is short and can miss the lowest arrangement, and the barriers have no image lowering or band bending", "the k-mesh is shifted to leave out the zone's centre, so states at a band's very edge aren't sampled; a negative barrier means that the Fermi level lies in the band, and its size is rough", "VASP supplied the band edges' small steps from the k-mesh to the true extrema, and the spin–orbit shift"], "electron_barrier_eV": 0.31, "hole_barrier_eV": 0.34, "hse06_band_gap_eV": 0.65, "interface_energy_J_per_m2": 0.11, "interface_energy_with_no_reservoir_J_per_m2": 0.15, "values_are": "means over the cells", "cells_without_a_result": 0, "barrier_standard_error_eV": 0.14, "barrier_standard_error_is": "from the 0.14 eV by which such a contact's cells usually scatter", "chemical_potentials_against_the_elements_eV": {"Ge": 0.0, "Cu": -0.28, "S": -0.14}, "cells": [{"contact_face": "(100)", "contact_strains_percent": [-1.9, -1.9], "area_angstrom2": 64.4, "formula": "Cu23Ge68S48", "electron_barrier_eV": 0.31, "hole_barrier_eV": 0.34, "interface_energy_J_per_m2": 0.11, "k_mesh": [4, 4, 1], "largest_force_eV_per_angstrom": 0.081, "relaxation_settled": true, "thickest_mixed_layer_angstrom": 0.0, "contact_atoms": 71, "contact_atoms_over_3.6_angstrom_from_the_semiconductors": 60, "structure_from_the_learned_potential": {"lattice_angstrom": [[8.027, 0.0, 0.0], [0.0, 8.027, 0.0], [3.049, 2.861, 43.695]], "species": ["S", "S", "S", "Cu", "Cu", "Cu", "Cu", "S", "S", "S", "S", "S", "Cu", "Cu", "S", "S", "S", "S", "Ge", "Ge", "Ge", "Ge", "Ge", "Ge", "Ge", "Ge", "Ge", "Ge", "Ge", "Ge", "Ge", "Ge", "Ge", "Ge", "Ge", "Ge", "Ge", "Ge", "Ge", "Ge", "Ge", "Ge", "Ge", "Ge", "Ge", "Ge", "Ge", "Ge", "Ge", "Ge", "Ge", "Ge", "Ge", "Ge", "Ge", "Ge", "Ge", "Ge", "Ge", "Ge", "Ge", "Ge", "Ge", "Ge", "Ge", "Ge", "Ge", "Ge", "Ge", "Ge", "Ge", "Ge", "Ge", "Ge", "Ge", "Ge", "Ge", "Ge", "Ge", "Ge", "Ge", "Ge", "Ge", "Ge", "Ge", "Ge", "S", "S", "S", "S", "Cu", "S", "S", "S", "S", "Cu", "Cu", "Cu", "Cu", "S", "S", "S", "S", "S", "S", "S", "S", "Cu", "Cu", "Cu", "Cu", "S", "S", "S", "S", "S", "S", "S", "S", "Cu", "Cu", "Cu", "Cu", "S", "S", "S", "S", "S", "S", "S", "S", "Cu", "Cu", "Cu", "Cu", "S", "S", "S", "S"], "cartesian_positions_angstrom": [[5.486, 5.025, -16.515], [4.728, 1.847, -16.507], [0.58, 5.838, -16.357], [3.515, 3.812, -16.301], [3.688, 7.84, -16.175], [7.521, 3.764, -16.182], [7.404, 7.887, -16.03], [1.558, 0.795, -15.742], [1.563, 2.839, -15.444], [6.412, 1.888, -15.359], [5.498, 6.671, -15.311], [2.247, 5.829, -15.133], [2.058, 7.758, -13.78], [2.043, 4.07, -13.58], [3.994, 0.017, -12.633], [0.063, 7.971, -12.618], [4.062, 4.002, -12.622], [8.026, 4.066, -12.585], [8.045, 2.001, -11.396], [4.016, 6.036, -11.383], [3.987, 2.011, -11.375], [8.046, 6.036, -11.324], [6.02, 1.997, -9.986], [6.016, 6.034, -9.951], [1.997, 2.017, -9.946], [2.029, 6.026, -9.935], [6.022, 4.008, -8.564], [6.021, 8.038, -8.542], [2.016, 8.037, -8.539], [2.014, 4.02, -8.535], [8.023, 4.017, -7.115], [4.025, 4.011, -7.111], [8.029, 0.005, -7.11], [4.019, 0.01, -7.104], [4.016, 6.022, -5.686], [4.015, 2.011, -5.678], [-0.001, 6.023, -5.685], [0.0, 2.011, -5.684], [6.02, 2.007, -4.257], [6.02, 6.02, -4.257], [2.007, 2.007, -4.257], [2.007, 6.02, -4.257], [6.02, 4.013, -2.838], [6.02, 8.027, -2.838], [2.007, 4.013, -2.838], [2.007, 8.027, -2.838], [0.0, 0.0, -1.419], [0.0, 4.013, -1.419], [4.013, 0.0, -1.419], [4.013, 4.013, -1.419], [0.0, 2.007, 0.0], [0.0, 6.02, 0.0], [4.013, 2.007, 0.0], [4.013, 6.02, 0.0], [2.007, 6.02, 1.419], [2.007, 2.007, 1.419], [6.02, 6.02, 1.419], [6.02, 2.007, 1.419], [2.007, 8.027, 2.838], [2.007, 4.013, 2.838], [6.02, 8.027, 2.838], [6.02, 4.013, 2.838], [4.013, 4.013, 4.257], [4.013, 0.0, 4.257], [8.027, 4.013, 4.257], [8.027, 0.0, 4.257], [4.013, 6.02, 5.683], [4.013, 2.006, 5.686], [8.021, 6.019, 5.684], [8.02, 2.006, 5.682], [2.003, 6.016, 7.101], [1.999, 2.002, 7.103], [6.015, 6.019, 7.116], [6.018, 2.001, 7.118], [1.998, 8.02, 8.533], [1.999, 4.009, 8.534], [6.014, 4.011, 8.553], [6.015, 8.021, 8.561], [3.992, 8.023, 9.946], [3.997, 4.009, 9.944], [-0.0, 4.022, 9.947], [0.006, 8.019, 9.956], [0.054, 2.011, 11.345], [3.931, 6.015, 11.353], [3.93, 2.001, 11.361], [0.061, 6.015, 11.381], [6.029, 1.907, 12.569], [5.975, 6.035, 12.587], [1.977, 2.018, 12.612], [2.015, 5.962, 12.632], [5.754, 3.957, 13.326], [0.442, 7.852, 15.185], [3.645, 0.684, 15.181], [4.486, 3.84, 15.198], [7.64, 4.688, 15.216], [2.433, 6.801, 15.927], [6.589, 6.675, 15.967], [2.538, 2.627, 15.977], [6.472, 2.773, 16.02], [4.502, 5.611, 16.238], [1.368, 4.704, 16.275], [0.474, 1.533, 16.291], [5.34, 0.696, 16.311], [6.552, 3.588, 18.248], [2.536, 7.596, 18.218], [7.4, 6.751, 18.233], [3.378, 2.743, 18.219], [0.552, 4.734, 18.756], [4.558, 0.724, 18.745], [4.537, 4.752, 18.781], [0.523, 0.751, 18.755], [2.532, 5.919, 19.362], [6.547, 1.9, 19.381], [1.7, 2.734, 19.366], [5.72, 6.744, 19.372], [7.732, 4.72, 21.18], [3.716, 0.735, 21.164], [0.53, 7.934, 21.178], [4.53, 3.897, 21.147], [6.546, 2.737, 21.777], [2.524, 6.755, 21.743], [6.556, 6.749, 21.736], [2.536, 2.73, 21.771], [1.354, 4.734, 22.351], [5.368, 0.737, 22.331], [0.538, 1.551, 22.362], [4.539, 5.59, 22.262], [6.523, 3.563, 24.172], [2.542, 7.575, 24.146], [7.384, 6.746, 24.111], [3.379, 2.724, 24.201], [0.504, 4.729, 24.773], [4.522, 0.716, 24.755], [4.513, 4.772, 24.49], [0.521, 0.698, 24.788], [2.556, 5.864, 25.25], [6.503, 1.881, 25.335], [1.699, 2.711, 25.346], [5.687, 6.715, 25.238]]}, "structure_relaxed_in_r2scan": {"lattice_angstrom": [[8.027, 0.0, 0.0], [0.0, 8.027, 0.0], [3.014, 2.844, 43.755]], "species": ["S", "S", "S", "Cu", "Cu", "Cu", "Cu", "S", "S", "S", "S", "S", "Cu", "Cu", "S", "S", "S", "S", "Ge", "Ge", "Ge", "Ge", "Ge", "Ge", "Ge", "Ge", "Ge", "Ge", "Ge", "Ge", "Ge", "Ge", "Ge", "Ge", "Ge", "Ge", "Ge", "Ge", "Ge", "Ge", "Ge", "Ge", "Ge", "Ge", "Ge", "Ge", "Ge", "Ge", "Ge", "Ge", "Ge", "Ge", "Ge", "Ge", "Ge", "Ge", "Ge", "Ge", "Ge", "Ge", "Ge", "Ge", "Ge", "Ge", "Ge", "Ge", "Ge", "Ge", "Ge", "Ge", "Ge", "Ge", "Ge", "Ge", "Ge", "Ge", "Ge", "Ge", "Ge", "Ge", "Ge", "Ge", "Ge", "Ge", "Ge", "Ge", "S", "S", "S", "S", "Cu", "S", "S", "S", "S", "Cu", "Cu", "Cu", "Cu", "S", "S", "S", "S", "S", "S", "S", "S", "Cu", "Cu", "Cu", "Cu", "S", "S", "S", "S", "S", "S", "S", "S", "Cu", "Cu", "Cu", "Cu", "S", "S", "S", "S", "S", "S", "S", "S", "Cu", "Cu", "Cu", "Cu", "S", "S", "S", "S"], "cartesian_positions_angstrom": [[5.491, 5.027, -16.56], [4.707, 1.849, -16.537], [0.543, 5.843, -16.323], [3.501, 3.828, -16.277], [3.629, 7.844, -16.165], [7.488, 3.781, -16.183], [7.4, 7.867, -16.027], [1.536, 0.803, -15.748], [1.526, 2.85, -15.47], [6.416, 1.872, -15.425], [5.481, 6.682, -15.378], [2.284, 5.822, -15.199], [2.081, 7.742, -13.788], [2.062, 4.092, -13.602], [4.007, 0.01, -12.646], [0.07, 7.94, -12.632], [4.068, 3.994, -12.626], [8.033, 4.087, -12.597], [8.043, 1.999, -11.403], [4.02, 6.029, -11.375], [3.987, 2.003, -11.357], [8.047, 6.03, -11.31], [6.026, 1.998, -9.993], [6.018, 6.029, -9.954], [1.991, 2.014, -9.953], [2.032, 6.019, -9.94], [6.022, 4.005, -8.564], [6.022, 8.037, -8.547], [2.014, 8.032, -8.542], [2.012, 4.014, -8.535], [8.023, 4.015, -7.115], [4.024, 4.008, -7.113], [8.028, 0.002, -7.112], [4.019, 0.008, -7.108], [4.016, 6.02, -5.69], [4.015, 2.009, -5.682], [-0.002, 6.021, -5.688], [0.0, 2.009, -5.688], [6.02, 2.007, -4.257], [6.02, 6.02, -4.257], [2.007, 2.007, -4.257], [2.007, 6.02, -4.257], [6.02, 4.013, -2.838], [6.02, 8.027, -2.838], [2.007, 4.013, -2.838], [2.007, 8.027, -2.838], [0.0, 0.0, -1.419], [0.0, 4.013, -1.419], [4.013, 0.0, -1.419], [4.013, 4.013, -1.419], [0.0, 2.007, 0.0], [0.0, 6.02, 0.0], [4.013, 2.007, 0.0], [4.013, 6.02, 0.0], [2.007, 6.02, 1.419], [2.007, 2.007, 1.419], [6.02, 6.02, 1.419], [6.02, 2.007, 1.419], [2.007, 8.027, 2.838], [2.007, 4.013, 2.838], [6.02, 8.027, 2.838], [6.02, 4.013, 2.838], [4.013, 4.013, 4.257], [4.013, 0.0, 4.257], [8.027, 4.013, 4.257], [8.027, 0.0, 4.257], [4.015, 6.02, 5.683], [4.016, 2.006, 5.688], [8.022, 6.02, 5.686], [8.022, 2.006, 5.683], [2.007, 6.013, 7.099], [2.002, 2.001, 7.101], [6.016, 6.019, 7.115], [6.022, 2.001, 7.118], [2.005, 8.018, 8.527], [2.002, 4.007, 8.532], [6.018, 4.012, 8.546], [6.023, 8.021, 8.556], [4.0, 8.026, 9.951], [4.004, 4.008, 9.948], [0.002, 4.018, 9.954], [0.015, 8.01, 9.96], [0.067, 2.003, 11.327], [3.944, 6.015, 11.338], [3.937, 2.003, 11.355], [0.079, 6.007, 11.378], [6.051, 1.892, 12.59], [5.98, 6.004, 12.607], [1.988, 2.003, 12.622], [2.037, 5.959, 12.641], [5.712, 3.93, 13.368], [0.459, 7.851, 15.203], [3.639, 0.703, 15.197], [4.508, 3.818, 15.255], [7.638, 4.731, 15.22], [2.474, 6.803, 15.872], [6.58, 6.722, 15.936], [2.525, 2.679, 15.924], [6.528, 2.771, 15.992], [4.505, 5.626, 16.233], [1.381, 4.726, 16.241], [0.49, 1.549, 16.273], [5.345, 0.701, 16.302], [6.558, 3.596, 18.254], [2.53, 7.599, 18.233], [7.406, 6.757, 18.255], [3.373, 2.742, 18.224], [0.54, 4.747, 18.783], [4.543, 0.735, 18.78], [4.545, 4.744, 18.813], [0.532, 0.746, 18.785], [2.53, 5.916, 19.355], [6.557, 1.903, 19.367], [1.695, 2.745, 19.36], [5.72, 6.755, 19.372], [7.719, 4.717, 21.213], [3.712, 0.744, 21.165], [0.532, 7.926, 21.206], [4.529, 3.894, 21.168], [6.546, 2.728, 21.778], [2.524, 6.749, 21.75], [6.55, 6.75, 21.743], [2.525, 2.734, 21.75], [1.348, 4.719, 22.365], [5.373, 0.741, 22.311], [0.536, 1.545, 22.378], [4.528, 5.593, 22.272], [6.51, 3.56, 24.212], [2.534, 7.569, 24.171], [7.369, 6.73, 24.136], [3.386, 2.718, 24.243], [0.505, 4.709, 24.769], [4.536, 0.706, 24.719], [4.508, 4.777, 24.523], [0.513, 0.7, 24.775], [2.549, 5.851, 25.254], [6.496, 1.87, 25.346], [1.698, 2.704, 25.358], [5.673, 6.723, 25.249]]}}], "run_times": ["structure search with the learned potential PET-MAD (139 atoms): 771 s on 16 vCPUs (AMD EPYC).", "r²SCAN relaxation in our DFT code (139 atoms): 173 s on 16 vCPUs (Intel Xeon).", "r²SCAN single point in our DFT code (139 atoms): 2,646 s on 16 vCPUs (Intel Xeon)."]}